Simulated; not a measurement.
{"formula": "LaMn4S8", "space_group": "R-3m", "property": "band gap", "method": {"name": "HSE06, without phonons or spin–orbit coupling", "program": "dft", "known_error": "In our tests HSE06 and r²SCAN disagreed on which magnets are half-metals, as on Co₂MnSi and Co₂FeSi, and we have no test of one spin's gap against measurement."}, "notes": ["HSE06 exaggerates a metal's splitting of the spins, and can make a half-metal of one that really has no such gap, or no moments.", "The calculation keeps the crystal's symmetry, so it could miss a gap that needs orbitals or charges to order, or atoms to pair.", "The remaining notes are on the crystal's structure and ground state.", "Without a U, r²SCAN can turn an insulating sulfide or selenide with moments into a metal, as r²SCAN did GaV₄S₈ in our tests, though most such metals had no gap in HSE06 either.", "r²SCAN can give a metal moments that are too large, or that the real one lacks, and can choose the wrong order."], "caution": "The crystal's structure or ground state is in some doubt; see the notes after the results.", "values": {"band_gap_eV": 0.0, "gap_of_one_spin_eV": 1.58}, "structure": {"cell": {"a": 7.027, "c": 20.413}, "sites": [["La", "3a", 0, 0, 0], ["Mn", "3b", 0, 0, 0.5], ["Mn", "9d", 0.5, 0, 0.5], ["S", "6c", 0, 0, 0.2303], ["S", "18h", 0.1623, 0.8377, 0.1016]], "relaxed_in": "r²SCAN", "starting_structure": "a calculated one from the Alexandria database"}, "ground_state": {"method": "r²SCAN", "program": "dft", "energy_above_hull_meV_per_atom": 85, "band_gap_eV": 0.0, "magnetic_order": "ferrimagnetic", "kind_of_order_is_decided_in_this_method": false}, "notes_on_the_results": {"notes": ["It is a half-metal in HSE06: the minority spin has a gap of 1.58 eV, with the Fermi level about 0.4 eV above the gap's lower edge.", "In r²SCAN it isn't a half-metal.", "The remaining notes are on the crystal's structure and ground state.", "The magnetic order is undecided, since the lowest states are too close to rank with confidence.", "The Mn ions lie on a symmetry axis and, by a rough count from the net moment, may have their d level partly filled, and no run started from a Jahn–Teller distortion that alternates from ion to ion. So r²SCAN could have missed a gap that needs such a distortion, or an order of the orbitals or charges."]}, "run_times": {"this_property": ["HSE06 single point with band energies (13 atoms, 4×4×4 k-mesh, bands at 2 k-points, spin-polarised): 87 s on 16 vCPUs (AMD EPYC).", "HSE06 single point with band energies (13 atoms, 4×4×4 k-mesh, bands at 2 k-points, spin-polarised): 47 s on 32 vCPUs (AMD EPYC).", "PBEsol+U single point, 6 runs (13 atoms, 2×2×2 k-mesh, spin-polarised): 7 to 11 s each on 4 vCPUs (AMD EPYC), summing to 54 s.", "PBEsol+U search for the lowest filling of the orbitals (13 atoms, 2×2×2 k-mesh, spin-polarised, light settings): 10 s on 4 vCPUs (AMD EPYC).", "Together these used 53 vCPU-minutes."]}}